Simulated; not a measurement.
{"formula": "SbOF", "space_group": "Pnma", "property": "point defect", "of": {"defect": "Sn on Sb's site"}, "method": {"name": "HSE06 supercell at one k-point, with the atoms held where r²SCAN+rVV10 left them after a search in PBEsol, and corrected for its size", "program": "VASP 6.6.1, with our DFT code for the band gap and the permittivities, and pydefect 0.10.1 for the correction", "known_error": "Twenty donors' levels were 0.13 eV from measured ones on average, but the eight deeper than 0.1 eV were 0.3 off and the worst 1.2."}, "notes": ["Charges from +1 to −1 were calculated, in a supercell of 48 atoms whose images lie 9.8 Å apart. There, at one mean-value k-point, away from Γ, VASP relaxed eight defect structures with PBEsol, and then, with r²SCAN+rVV10, the best at each charge that the defect held. A relaxation stops, often at its first step in the second functional, once it is predicted to gain under 4 meV more in the first or 8 meV in the second, and that gain is counted. One that runs out of steps may have up to 50 meV left. The size correction (after Kumagai and Oba) uses a static permittivity of 7 to 44 by axis.", "Only the nearest neighbours are listed, so longer bonds may be left out.", "The remaining notes are on the crystal's structure and ground state.", "The gap in r²SCAN+rVV10 is typically 20 to 30% too narrow, by our tests."], "caution": "Some of these results are doubtful; see the notes after them.", "values": {"host_band_gap_eV": 4.18, "stable_charges": [1, -1], "further_charges_may_be_stable": true, "transition_levels": [{"charges": "+1/-1", "above_valence_band_eV": 1.28, "below_conduction_band_eV": 2.91}]}, "structure": {"cell": {"a": 8.861, "b": 4.074, "c": 5.36}, "sites": [["Sb", "4c", 0.0718, 0.25, 0.2188], ["O", "4c", 0.4426, 0.25, 0.5891], ["F", "4c", 0.2666, 0.25, 0.0428]], "relaxed_in": "r²SCAN+rVV10", "starting_structure": "a measured one from the Crystallography Open Database"}, "ground_state": {"method": "r²SCAN+rVV10", "program": "our DFT code", "energy_above_hull_meV_per_atom": 0, "magnetic_order": "none"}, "notes_on_the_results": {"notes": ["VASP then ran HSE06 on three of the defect's structures and on the perfect cell, with the atoms held. Those are the states that were stable in r²SCAN or might become so, and the hybrid hasn't tested any other charge. The valence-band top is the perfect cell's highest level, moved by r²SCAN's step from its k-point to the true top, and the gap of 4.2 eV is HSE06's by our DFT code. These values leave out spin–orbit coupling, which narrows the ground state's gap by 0.03 eV.", "As the Fermi level rises through the gap, the defect's charge goes from +1 to −1. (+1/−1) lies 1.28 eV above the valence-band top and 2.91 eV below the conduction-band bottom. It takes more than one electron at once, but there the charge 0 lies 0.03 eV higher, so near that a negative U isn't shown.", "Counting from the valence-band top, the study from r²SCAN+rVV10's energies, in the same gap, has (+1/0) at 1.10 eV; (0/−1) at 1.18 eV.", "At a charge of −1, it has 1 F at 2.10 Å and 3 O at 2.18 to 2.29 Å, where Sb had 1 F at 1.97 Å and 3 O at 2.01 to 2.16 Å. At a charge of +1, it has 2 F at 1.95 Å and 3 O at 2.00 to 2.03 Å, where Sb had 1 F at 1.97 Å and 3 O at 2.01 to 2.16 Å, and lies 0.4 Å off the site, and one F atom has moved 1.5 Å towards the defect's site.", "HSE06 often makes so wide a gap too narrow, by a few tenths of an eV or, in the widest, by over 2 eV, so levels may lie further from one edge or both than is given, and one just inside the true gap may be missed."]}, "run_times": {"this_property": ["Our DFT code, r²SCAN single point, 2 runs (12 atoms): 7 s (48 k-points) and 9 s (180 k-points) on 4 vCPUs (AMD EPYC).", "Our DFT code, r²SCAN single point with band energies, 4 runs (12 atoms): from 9 s (48 k-points, bands at 6 k-points) to 19 s (48 k-points, bands at 84 k-points) on 4 vCPUs (AMD EPYC), summing to 52 s.", "Our DFT code, HSE06 single point with band energies (12 atoms, 32 k-points, bands at 3 k-points): 36 s on 16 vCPUs (AMD EPYC).", "Our DFT code, r²SCAN DFPT Γ-point phonons, permittivity and Born charges with their ground state (12 atoms, 48 k-points, further k-points of its own for the field's response): 24 s on 16 vCPUs (AMD EPYC).", "pydefect, finite-size charge corrections, 10 runs: 2 to 4 s each on 4 vCPUs, summing to 26 s.", "Its runs, timed or not, include those on the perfect crystal, and the semilocal search for the defect's structures."]}}